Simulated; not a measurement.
{"formula": "Nd3InN", "space_group": "Pm-3m", "property": "shifts of the vibrations at Γ with pressure", "method": {"name": "harmonic modes at Γ, from force constants by perturbation theory in r²SCAN, in cells with 2% less and more volume, with the shape and atoms relaxed", "program": "Our DFT code, with our own scripts for the modes and their slopes", "known_error": "In our only test on a metal, Sb, the slope was nearly twice the measured one, while in 14 insulators without moments, half of 62 measured slopes, all under 10 cm⁻¹ per GPa, were met within 0.4."}, "notes": ["A Grüneisen parameter is −d ln ν/d ln V, and a slope is that times the frequency over the bulk modulus, both at zero pressure and 0 K.", "In our tests, two codes' Grüneisen parameters differed by up to 0.15 for lines above 170 cm⁻¹, and mostly by up to 0.4 for those from 90 to 150, and none under 90 was compared. For a line near 90 cm⁻¹ that pressure softens fast, they were −5.9 and −4.4.", "In our tests on 20 non-magnetic metals in r²SCAN, 1.5 times the k-points along each axis changed the highest line's Grüneisen parameter by 3% or less in 18, and by 10 and 14% in the other two.", "The k-points can move a metal's low modes far: in our tests a denser mesh raised one by half in one metal, and made a large imaginary one real in another.", "Our tests of these vibrations against measurement had no crystal with a partly filled 4f shell in the core.", "The remaining notes are on the crystal's structure and ground state.", "Nd is calculated as trivalent, with its 4f electrons held in the core, so their moment and levels are left out. Its PAW file is pslibrary's, regenerated with an added f projector that was set by agreement with VASP."], "caution": "Some of these results are doubtful; see the notes after them.", "values": {"highest_mode_slope_cm-1_per_GPa": 8.3, "highest_mode_gruneisen_parameter": 1.87, "least_gruneisen_parameter_of_modes_from_50_cm-1": 0.3, "modes": [{"frequency_cm-1": 92, "symmetry": "T1u", "allowed_in": "infrared", "gruneisen_parameter": 2.1, "slope_cm-1_per_GPa": 2.5, "kinetic_energy_and_motion": "In 79%, Nd 21%"}, {"frequency_cm-1": 98, "symmetry": "T2u", "allowed_in": "neither Raman nor infrared", "gruneisen_parameter": 0.3, "slope_cm-1_per_GPa": 0.4, "kinetic_energy_and_motion": "Nd 100%"}, {"frequency_cm-1": 152, "symmetry": "T1u", "allowed_in": "infrared", "gruneisen_parameter": 1.2, "slope_cm-1_per_GPa": 2.2, "kinetic_energy_and_motion": "Nd 99%"}, {"frequency_cm-1": 359, "symmetry": "T1u", "allowed_in": "infrared", "gruneisen_parameter": 1.87, "slope_cm-1_per_GPa": 8.3, "kinetic_energy_and_motion": "N 97%; stretches Nd–N"}], "bulk_modulus_GPa": 81}, "structure": {"cell": {"a": 5.027}, "sites": [["Nd", "3c", 0, 0.5, 0.5], ["In", "1a", 0, 0, 0], ["N", "1b", 0.5, 0.5, 0.5]], "relaxed_in": "r²SCAN", "starting_structure": "a measured one from the Crystallography Open Database"}, "ground_state": {"method": "r²SCAN", "program": "our DFT code", "energy_above_hull_meV_per_atom": 0, "magnetic_order_without_4f_moments": "none"}, "notes_on_the_results": {"notes": ["If it's really a metal, free electrons largely hide the infrared lines.", "A separate calculation of its harmonic spectrum, by frozen waves, found no imaginary mode at its own wavevectors."]}, "run_times": {"this_property": ["Our DFT code, r²SCAN relaxation in a fixed cell, 3 runs (5 atoms, 686 k-points, 1 step): 12 to 14 s each on 4 vCPUs (Intel Xeon), summing to 39 s.", "Our DFT code, r²SCAN DFPT Γ-point phonons with their ground state, 3 runs (5 atoms, 686 k-points): 59 s to 2.1 min each on 16 vCPUs, summing to 4.5 min.", "Together these used 74 vCPU-minutes."]}}